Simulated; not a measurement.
{"formula": "K3Fe2O4", "space_group": "Fdd2", "property": "band gap", "method": {"name": "HSE06, without phonons or spin–orbit coupling", "program": "dft", "known_error": "In our tests on 44 magnetic insulators of 3d metals, HSE06 missed the measured gap, mostly an edge of absorption, by 0.7 eV on average, and was usually too wide."}, "notes": ["The least direct gap is taken within one spin.", "HSE06's band edges were sought on its k-mesh, at points where the ground state's bands lie at or near their edges, and where its own levels pointed to a narrower gap. So a place that symmetry doesn't fix is usually taken from those bands, and is only rough.", "Coordinates of k are in the reciprocal axes of the conventional cell.", "The remaining notes are on the crystal's structure and ground state.", "r²SCAN+U can choose the wrong magnetic order, or give one to a crystal that really has none.", "With a U, an order of the d orbitals can distort a crystal far more than it really does."], "caution": "The crystal's structure or ground state is in some doubt; see the notes after the results.", "values": {"band_gap_eV": 2.35, "gap_type": "indirect, but nearly direct", "valence_top_at": "near k = (0.11, 0.5, 0)", "conduction_bottom_at": "Γ", "least_direct_gap_eV": 2.36, "least_direct_gap_at": "Γ", "sizes_of_the_largest_moments_within_atomic_spheres_μB": {"Fe": 3.74, "O": 0.14}}, "structure": {"cell": {"a": 5.985, "b": 11.438, "c": 16.758}, "sites": [["K", "8a", 0, 0, 0], ["K", "8a", 0, 0, 0.218], ["K", "8a", 0, 0, 0.606], ["Fe", "8a", 0, 0, 0.414], ["Fe", "8a", 0, 0, 0.8001], ["O", "16b", 0.0159, 0.1825, 0.1121], ["O", "16b", 0.1201, 0.1188, 0.7343]], "relaxed_in": "r²SCAN+U (U = 2.5 eV on Fe)", "starting_structure": "a measured one from the Crystallography Open Database"}, "ground_state": {"method": "r²SCAN+U", "program": "dft", "energy_above_hull_meV_per_atom": 36, "band_gap_eV": 1.78, "magnetic_order": "ferrimagnetic"}, "notes_on_the_results": {"notes": ["At their nearest, the two edges' k-points lie 0.30 Å⁻¹ apart.", "Both edges belong to the majority spin.", "The remaining notes are on the crystal's structure and ground state.", "The crystal's relaxation began in space group Fddd with 18 atoms in the primitive cell, and didn't keep that symmetry.", "The lowest calculated mixture of competing phases rests on the fitted energy of Fe, with which that metal's compounds are usually off by 0.1 eV for each of its atoms, and seldom by over 0.3. Alloys and other metal-rich compounds of Fe are left out in r²SCAN+U, and one of them might lower the mixture."]}, "run_times": {"this_property": ["HSE06 single point with band energies (18 atoms, 24 k-points, bands at 1 k-point, spin-polarised): 87 s on 16 vCPUs (AMD EPYC)."]}}